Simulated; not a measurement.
{"formula": "PbSCl", "space_group": "C2/m", "property": "band gap", "method": {"name": "HSE06, without phonons or spin–orbit coupling, but for the values that name the coupling", "program": "dft", "known_error": "In our tests on ten halides of Tl or Pb, HSE06 without spin–orbit coupling missed the measured gap by 0.3 eV on average, either way."}, "notes": ["HSE06's band edges were sought on its k-mesh, at points where the ground state's bands lie at or near their edges, and where its own levels pointed to a narrower gap. So a place that symmetry doesn't fix is usually taken from those bands, and is only rough.", "The change that spin–orbit coupling makes to the gap is from HSE06 made self-consistent with it.", "In our tests on five halides of Tl or Pb, HSE06's gap with the coupling was 0.4 to 1.0 eV narrower than the measured one.", "Coordinates of k are in the reciprocal axes of the conventional cell."], "values": {"band_gap_eV": 2.15, "gap_type": "indirect", "valence_top_at": "zone-boundary point k = (1, 0, −0.5)", "conduction_bottom_at": "near k = (0.89, 0, 0.37)", "least_direct_gap_eV": 2.2, "least_direct_gap_at": "near k = (0.94, 0, 0.42)", "band_gap_with_spin_orbit_eV": 1.9, "least_direct_gap_with_spin_orbit_eV": 1.95}, "structure": {"cell": {"a": 9.436, "b": 4.451, "c": 7.95, "beta": 95.44}, "sites": [["Pb", "4i", 0.1734, 0, 0.249], ["S", "4i", 0.3976, 0, 0.535], ["Cl", "4i", 0.137, 0, 0.8456]], "relaxed_in": "r²SCAN+rVV10", "starting_structure": "a calculated one, made by putting other elements into a structure from the Materials Project or the Crystallography Open Database and relaxing it with the learned potential PET-OMat"}, "ground_state": {"method": "r²SCAN+rVV10", "program": "dft", "energy_above_hull_meV_per_atom": 36, "band_gap_eV": 1.66, "band_gap_with_spin_orbit_eV": 1.45, "magnetic_order": "none"}, "notes_on_the_results": {"notes": ["At their nearest, the two edges' k-points lie 0.13 Å⁻¹ apart."]}, "run_times": {"this_property": ["HSE06 single point with band energies, 2 runs (6 atoms): 7 s (30 k-points, bands at 3 k-points) and 11 s (75 k-points, bands at 5 k-points) on 16 vCPUs (Intel Xeon).", "HSE06+SOC single point with band energies (6 atoms, 30 k-points, bands at 3 k-points): 55 s on 16 vCPUs (Intel Xeon).", "Together these used 19 vCPU-minutes."]}}